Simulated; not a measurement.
{"formula": "Y4Pd3Au", "space_group": "Pmm2", "property": "relaxed structure and formation energy", "method": {"name": "r²SCAN", "program": "dft", "known_error": "On alloys and other crystals with few anions or none in our tests, it missed measured formation enthalpies by 0.05 eV per atom and volumes by 1.5% on average. Its competing phases and elements may have used any of our builds. Put on one zero, their energies agreed within 0.13 meV per atom in nine of ten, but about one magnetic run in fifty ended in another state."}, "notes": ["A learned potential took the relaxation's first steps, and DFT finished it. No distortion of lower symmetry was looked for, except any that an order of spins or orbitals brings, so the crystal may be unstable against one.", "The values with spin–orbit coupling rest on a further run, with no atom moved. All the others leave it out.", "The hull is built from a list of measured and predicted phases of these elements, in the same method. Most of those were relaxed by a learned potential and then loosely by DFT, which in a few left the potential's cell as it was.", "In our tests the cohesive energies of 22 transition metals missed by 0.4 eV per atom on average, and a compound carries its elements' errors in proportion.", "The states at the Fermi level are averaged over about 0.1 eV.", "A label such as Y1 counts that element's sites, in the structure's order.", "The formation energy is relative to hcp Y (ferromagnetic in r²SCAN, unlike the real metal; the moments lower that metal by about 40 meV per Y atom), fcc Pd (ferromagnetic in r²SCAN, unlike the real metal; the moments lower that metal by about 10 meV per Pd atom) and fcc Au.", "Our list of phases has no other structure of this formula, so none was compared."], "structure": {"cell": {"a": 3.74, "b": 4.598, "c": 10.565}, "sites": [["Y", "1a", 0, 0, 0], ["Y", "1b", 0, 0.5, 0.2807], ["Y", "1c", 0.5, 0, 0.5024], ["Y", "1d", 0.5, 0.5, 0.7718], ["Pd", "1a", 0, 0, 0.7239], ["Pd", "1b", 0, 0.5, 0.5541], ["Pd", "1c", 0.5, 0, 0.2254], ["Au", "1d", 0.5, 0.5, 0.0544]], "relaxed_in": "r²SCAN", "before_relaxation": {"source": "a calculated one from the Alexandria database", "space_group": "Pmm2", "cell": {"a": 3.752, "b": 4.64, "c": 10.606}, "sites": [["Y", "1a", 0, 0, 0], ["Y", "1b", 0, 0.5, 0.2825], ["Y", "1c", 0.5, 0, 0.503], ["Y", "1d", 0.5, 0.5, 0.7728], ["Pd", "1a", 0, 0, 0.7252], ["Pd", "1b", 0, 0.5, 0.5547], ["Pd", "1c", 0.5, 0, 0.2266], ["Au", "1d", 0.5, 0.5, 0.0553]]}}, "values": {"formation_energy_eV_per_atom": -0.932, "energy_above_hull_meV_per_atom": 0, "cohesive_energy_eV_per_atom": 4.96, "band_gap_eV": 0.0, "states_at_fermi_level_per_eV_per_atom": 0.62, "unenhanced_sommerfeld_coefficient_mJ_per_K2_per_mol_of_atoms": 1.47, "density_g_per_cm3": 7.97, "volume_Å3_per_atom": 22.71, "magnetic_order": "none", "formation_energy_with_spin_orbit_eV_per_atom": -0.94, "band_gap_with_spin_orbit_eV": 0.0, "states_at_fermi_level_with_spin_orbit_per_eV_per_atom": 0.62, "dimensions_of_bonding": 3, "is_polar": true, "nearest_neighbours_Å": {"Y–Pd": 2.89, "Pd–Au": 2.92}, "neighbours": {"Y1": "3 Pd (1 at 2.92 and 2 at 3.03 Å) and 4 Au at 3.02 Å", "Y2": "5 Pd (1 at 2.89 and 4 at 3.02 Å) and 2 Au at 3.04 Å", "Y3": "7 Pd (1 at 2.93, 2 at 2.99 and 4 at 3.01 Å) and 8 Y (2 at 3.66, 2 at 3.74 and 4 at 3.78 Å)", "Y4": "6 Pd (2 at 2.96 and 4 at 3.01 Å), 1 Au at 2.99 Å and 8 Y (2 at 3.66, 2 at 3.74 and 4 at 3.82 Å)", "Pd1 and Pd2": "2 Pd at 2.92 Å and 7 Y at 2.89 to 3.01 Å", "Pd3": "2 Au at 2.92 Å and 7 Y (1 at 2.93, 4 at 3.02 and 2 at 3.03 Å)", "Au": "2 Pd at 2.92 Å and 7 Y (1 at 2.99, 4 at 3.02 and 2 at 3.04 Å)"}, "shortest_distances_of_other_pairs_Å": {"Au–Au": 3.74}, "lowest_mixture_of_other_formulas": [{"formula": "Y3Pd2Au", "space_group": "P2_1/m", "share_of_atoms": 0.75, "formation_energy_eV_per_atom": -0.936, "structure_is_by_analogy": true}, {"formula": "YPd", "space_group": "Cmcm", "share_of_atoms": 0.25, "formation_energy_eV_per_atom": -0.921, "structure_is_from": "the Materials Project"}], "energy_above_that_mixture_meV_per_atom": 0}, "notes_on_the_results": {"notes": ["The relaxed crystal is itself among the listed phases, one from Alexandria.", "No lower state came from starting with parallel or opposed spins."]}, "run_times": {"relaxation_and_ground_state": ["The learned potential PET-MAD, first guess at the structure, which DFT may not use (8 atoms): 12 s on 4 vCPUs (AMD EPYC).", "r²SCAN single point, 13 runs (8 atoms): from 11 s (192 k-points, light settings) to 38 s (480 k-points) on 4 vCPUs (AMD EPYC), summing to 5.3 min.", "r²SCAN relaxation, 2 runs (8 atoms, 6 steps): 12 s (210 k-points) and 21 s (480 k-points) on 16 vCPUs (AMD EPYC).", "r²SCAN single point with band energies (8 atoms, 252 k-points, bands at 237 k-points): 14 s on 16 vCPUs (AMD EPYC).", "r²SCAN single point with density of states (8 atoms, 120 k-points, 960-point k-mesh for the density of states): 12 s on 16 vCPUs (AMD EPYC).", "r²SCAN+SOC single point with density of states (8 atoms, 120 k-points, 960-point k-mesh for the density of states): 32 s on 16 vCPUs (AMD EPYC).", "Together these used 46 vCPU-minutes."]}}